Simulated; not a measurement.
{"material": "amorphous Al₄₇Hf₃₆La₁₇ oxide", "nominal_atomic_percent": {"Al": 17.54, "Hf": 13.43, "La": 6.34, "O": 62.69}, "how_its_cells_were_made": "The learned potential PET-MAD-S 1.6 cooled 6 melts of about 100 atoms (starting temperature 4100 to 4500 K) at 91 to 99 K/ps, with its pressure corrected to DFT's, to 45% of their starting temperature, and then to 300 K in a few ps. VASP, in r²SCAN+rVV10 without spin, then relaxed each glass's atoms and volume at 0 K. Springs kept the hot anions from pairing. So fast a quench leaves more disorder than a real glass has, and the composition may really crystallise or unmix.", "cell": "Number 3 of 6. One cell's values scatter about the glass's.", "atoms_in_the_cell": {"Al": 18, "Hf": 14, "La": 6, "O": 64}, "structure": {"method": "A learned potential's quench, last relaxed in r²SCAN+rVV10 by our DFT code.", "cubic_cell_side_angstrom": 10.947, "positions_angstrom": {"Al": [[8.52, 8.68, 8.19], [3.44, 1.34, 10.34], [6.69, 6.51, 6.61], [10.24, 7.25, 6.29], [1.59, 2.16, 8.49], [2.63, 4.84, 8.61], [0.89, 4.54, 2.63], [10.29, 4.26, 7.61], [3.41, 10.68, 7.39], [10.0, 7.77, 0.69], [0.99, 2.59, 0.71], [8.25, 6.35, 9.5], [1.78, 9.37, 5.53], [0.55, 9.6, 7.87], [4.56, 2.58, 7.93], [10.6, 0.06, 10.68], [7.52, 1.5, 9.85], [5.1, 6.27, 9.48]], "Hf": [[5.29, 9.52, 9.9], [3.92, 7.72, 7.11], [4.6, 7.36, 3.9], [4.51, 0.94, 4.84], [10.65, 5.1, 10.56], [6.66, 10.78, 7.02], [6.2, 4.23, 3.38], [5.47, 0.72, 1.58], [8.01, 9.78, 0.43], [7.05, 3.05, 6.21], [7.13, 6.7, 1.38], [1.35, 7.49, 3.58], [9.02, 5.06, 4.73], [5.42, 3.57, 0.21]], "La": [[7.7, 9.16, 4.11], [1.5, 0.74, 3.26], [3.1, 4.23, 5.34], [9.81, 1.1, 6.18], [8.98, 2.27, 2.3], [2.37, 7.06, 0.38]], "O": [[7.51, 1.16, 5.66], [0.21, 7.39, 2.06], [5.61, 3.77, 7.37], [2.74, 0.78, 8.61], [3.14, 7.95, 5.24], [4.1, 2.15, 0.92], [5.87, 10.3, 5.16], [10.49, 5.5, 6.33], [0.92, 4.74, 8.93], [5.37, 2.86, 4.78], [0.17, 10.8, 9.05], [6.3, 8.55, 0.34], [10.18, 1.14, 3.87], [2.79, 2.1, 4.78], [4.79, 1.1, 6.98], [4.25, 0.23, 3.01], [0.63, 0.87, 0.93], [10.27, 8.32, 7.74], [8.92, 0.7, 10.64], [5.67, 7.64, 5.7], [8.7, 8.09, 9.95], [10.21, 4.38, 3.27], [8.99, 6.08, 0.4], [4.77, 2.27, 9.58], [7.4, 1.49, 8.1], [4.16, 7.76, 9.69], [4.67, 5.43, 4.09], [3.9, 5.04, 9.92], [7.12, 9.7, 8.84], [6.43, 0.28, 10.68], [1.97, 2.45, 10.21], [3.13, 7.52, 2.5], [3.1, 10.61, 5.67], [8.49, 8.21, 1.77], [4.79, 9.63, 7.83], [0.31, 7.11, 10.46], [9.31, 5.0, 8.95], [7.35, 10.81, 2.15], [9.02, 3.54, 6.46], [6.16, 7.86, 2.87], [7.04, 5.13, 5.58], [2.28, 9.1, 7.57], [3.98, 10.67, 10.93], [2.89, 3.27, 7.76], [8.32, 9.69, 6.61], [6.27, 2.58, 2.05], [1.72, 5.46, 3.87], [0.65, 7.89, 5.45], [1.46, 2.92, 2.36], [7.19, 3.03, 10.59], [10.34, 3.28, 0.44], [7.7, 5.58, 2.98], [0.16, 2.61, 7.63], [0.53, 10.45, 6.3], [8.91, 7.15, 5.07], [1.54, 9.49, 3.75], [10.11, 9.57, 0.55], [2.88, 6.03, 7.35], [7.94, 7.01, 7.77], [5.58, 5.14, 1.54], [1.31, 5.05, 0.95], [5.4, 6.48, 7.81], [6.64, 6.0, 10.25], [7.9, 3.32, 4.13]]}}, "density": {"method": "The volume that VASP's r²SCAN+rVV10 gave after the learned potential's quench.", "known_error": "It was 4% from the measured density (root mean square) in 45 oxide glasses and dense films.", "g_per_cm3": 6.13}, "thermal_conductivity": {"method": "Calculated by the harmonic theory of Allen and Feldman, in r²SCAN+rVV10 without spin, by our plane-wave PAW DFT code. That relaxed the cell's atoms again at its volume, to 0.003 eV/Å, and found its force constants by perturbation theory, at 500 eV and Γ. They were interpolated to 4×4×4 wavevectors, with the long-ranged forces of the Born charges. A mode's diffusivity sums its couplings to the others by the heat flux, and we gave that sum's delta function a Gaussian's standard deviation of 1.2 meV, which is four spacings of the lower half of the modes. The modes have Bose–Einstein statistics, and the structure is frozen at every temperature. Anharmonicity, the long free paths of sound waves, any electrons' heat and a film's interfaces are left out.", "known_error": "It usually reads low, and it failed its check on films. For about 55 bulk oxide glasses at room temperature, it gave a median 0.8 of the measured value, and 0.65 to 1.1 for eight in ten. About a quarter of those were measured as diffusivities, which we multiplied by our own heat capacities. For 19 oxide and nitride films the median was 0.8 too, but that range was 0.5 to 1.6, and it predicted the changes between one laboratory's films no better than assuming none. In–Zn and In–Ga–Zn oxides read 0.45 to 0.75, and no oxide of Hf or Zr could be checked. Other temperatures are nearly unchecked, and the cold values can be much lower still, as Si₃N₄'s was at 100 K.", "at_300_k_w_per_m_k": 0.803, "along_x_y_and_z_at_300_k_w_per_m_k": [0.825, 0.806, 0.777], "by_temperature_w_per_m_k": {"100 K": 0.358, "150 K": 0.516, "200 K": 0.641, "250 K": 0.734, "300 K": 0.803, "400 K": 0.891, "500 K": 0.941, "600 K": 0.971}}, "dielectric_response": {"method": "Perturbation theory in r²SCAN+rVV10 by our DFT code, on a shifted 2×2×2 mesh, with the ions' part from the harmonic modes at Γ. One soft mode can dominate that part in a cell.", "known_error": "These weren't themselves checked against measurements. In 356 oxide cells both constants were a median 2% above those of a method in VASP, whose static constant erred by about 25% against measured oxides. That one was 1.6 to 1.8 times too high for five of nine films with much La or Zr, and only 0.4 to 0.6 of the four highest measured constants, those of Nb₂O₅, SrTa₂O₆, LaLuO₃ and a bismuth borate.", "electronic_dielectric_constant": 3.53, "static_dielectric_constant": 14.4, "mean_born_charges_e": {"Al": 2.86, "Hf": 4.52, "La": 4.06, "O": -2.17}}, "run_times": ["r²SCAN+rVV10 relaxation, perturbation theory with a field and Allen–Feldman sums in our DFT code (102 atoms): 702 s on 16 vCPUs (AMD EPYC)."]}